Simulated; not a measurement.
{"formula": "Rb4BiPu3Se8", "space_group": "R-3m", "property": "band gap", "method": {"name": "HSE06, without phonons or spin–orbit coupling", "program": "dft", "known_error": "We have no test on such magnets, and in our tests on four magnetic dioxides of actinides HSE06 missed the measured gap by 0.3 eV on average."}, "notes": ["Whether the gap is direct is left open, since the calculated cell is nearly 4 copies of a smaller one, whose bands it folds together.", "Spin–orbit coupling, which is left out, splits a partly filled f shell, and may change this gap markedly.", "The remaining notes are on the crystal's structure and ground state.", "A partly filled 5f shell has several states in r²SCAN, and a calculation can end in one that is up to 0.1 eV per atom above the lowest, with another gap and another ranking of the magnetic orders.", "r²SCAN puts the filled 5f levels of plutonium too high and the empty ones too low, so the real gap may be much wider than r²SCAN's.", "r²SCAN+rVV10 can choose the wrong magnetic order, or give one to a crystal that really has none."], "caution": "The crystal's structure or ground state is in some doubt; see the notes after the results.", "values": {"band_gap_eV": 2.52, "gap_type": null, "least_direct_gap_eV": null, "band_gap_with_spin_orbit_eV": null}, "structure": {"cell": {"a": 8.634, "c": 23.578}, "sites": [["Rb", "3a", 0, 0, 0], ["Rb", "9e", 0.5, 0, 0], ["Bi", "3b", 0, 0, 0.5], ["Pu", "9d", 0.5, 0, 0.5], ["Se", "6c", 0, 0, 0.2332], ["Se", "18h", 0.1655, 0.8345, 0.0997]], "relaxed_in": "r²SCAN+rVV10", "starting_structure": "a calculated one from the Alexandria database"}, "ground_state": {"method": "r²SCAN+rVV10", "program": "dft", "energy_above_hull_meV_per_atom": 0, "band_gap_eV": 0.91, "band_gap_with_spin_orbit_eV": 0.74, "magnetic_order": "ferromagnetic", "kind_of_order_is_decided_in_this_method": false}, "notes_on_the_results": {"notes": ["HSE06 with spin–orbit coupling isn't set up here for magnets. The change that the coupling makes in r²SCAN+rVV10 would leave a gap of 2.35 eV, but what it does to this partly filled shell there needn't hold in HSE06.", "The remaining notes are on the crystal's structure and ground state.", "The ground state's moments on plutonium are the spins alone, without the orbital moments that spin–orbit coupling brings. The real moments on plutonium, and their order, may be quite different, or they may vanish.", "The magnetic order is undecided, since the lowest states are too close to rank with confidence."]}, "run_times": {"this_property": ["HSE06 single point with band energies (16 atoms, 16 k-points, bands at 3 k-points, spin-polarised): 4.1 min on 16 vCPUs (AMD EPYC).", "HSE06 single point with band energies (16 atoms, 16 k-points, bands at 3 k-points, spin-polarised): 4.0 min on 32 vCPUs (AMD EPYC).", "PBEsol+U single point, 2 runs (16 atoms, 9 k-points, spin-polarised): 10 to 20 s each on 4 vCPUs (AMD EPYC).", "PBEsol+U search for the lowest filling of the orbitals (16 atoms, 9 k-points, spin-polarised, light settings): 69 s on 4 vCPUs (AMD EPYC).", "Together these used 3.3 vCPU-hours."]}}